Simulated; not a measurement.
{"formula": "La(CN2)F", "space_group": "Cmcm", "property": "electronic permittivity and Born charges", "method": {"name": "HSE06 perturbation theory, with the ions held, on the structure from r²SCAN", "program": "dft", "known_error": "In our tests of HSE06 on 19 crystals without moments, the electronic permittivity was typically 2% from the measured one, and at worst 35% too low."}, "notes": ["The indices and the reflectance, at normal incidence, hold well below the gap and above the vibrations, and the polarisability is by Clausius and Mossotti's relation. A single permittivity is a mean over directions, and the single index and the reflectance follow from the mean electronic permittivity. The principal indices are listed lowest first, and the birefringence is their spread.", "Tensors have x along a and y in the plane of a and b, and a Born tensor is that of the atom at its site's listed position, with a row for each direction of the field.", "The structure's stability wasn't tested in HSE06.", "The remaining notes are on the crystal's structure and ground state.", "The gap in r²SCAN is typically 20 to 30% too narrow, by our tests."], "values": {"electronic_permittivity": 3.83, "refractive_index": 1.96, "principal_refractive_indices": [1.804, 1.897, 2.157], "birefringence": 0.354, "reflectance_below_the_gap": 0.105, "electronic_polarisability_Å3_per_formula_unit": 7.7, "electronic_permittivity_tensor": [[3.25, 0, 0], [0, 4.65, 0], [0, 0, 3.6]], "born_charges_e": [{"site": "La", "mean": 4.21, "tensor": [[4.21, 0, 0], [0, 4.19, 0], [0, 0, 4.22]]}, {"site": "C", "mean": 1.81, "tensor": [[0.04, 0, 0], [0, 4.85, -1.7], [0, -1.89, 0.55]]}, {"site": "N", "mean": -2.3, "tensor": [[-1.34, 0, 0], [0, -3.62, -0.62], [0, -1.0, -1.93]]}, {"site": "F", "mean": -1.43, "tensor": [[-1.57, 0, 0], [0, -1.81, 0], [0, 0, -0.91]]}]}, "structure": {"cell": {"a": 3.876, "b": 8.735, "c": 7.841}, "sites": [["La", "4c", 0, 0.2774, 0.25], ["C", "4a", 0, 0, 0], ["N", "8f", 0, 0.1316, 0.5525], ["F", "4c", 0, 0.5822, 0.25]], "relaxed_in": "r²SCAN", "starting_structure": "a calculated one from the Materials Project"}, "ground_state": {"method": "r²SCAN", "program": "dft", "energy_above_hull_meV_per_atom": 0, "magnetic_order": "none"}, "run_times": {"this_property": ["HSE06 single point (10 atoms, 16 k-points): 17 s on 16 vCPUs (AMD EPYC).", "HSE06 DFPT permittivity and Born charges with their ground state (10 atoms, 16 k-points, 32-point k-mesh for the field's response in a reduced basis, 3×3×3 k-mesh for the exact exchange in that response): 13 min on 16 vCPUs (AMD EPYC).", "Together these used 3.4 vCPU-hours."]}}